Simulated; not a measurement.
{"formula": "HfB2O5", "space_group": "P2_1/c", "property": "the elastic constants, and the bulk, shear and Young's moduli", "method": {"name": "small strains, starting from the crystal as relaxed in vdW-DF-cx", "program": "VASP 6.6.1", "run_in": "vdW-DF-cx", "as_run": ["VASP strained the relaxed crystal, in vdW-DF-cx."], "in_general": "The cell is strained slightly along each independent direction, its atoms are relaxed, and the elastic constants are read from the stresses, in the ground state's own method and magnetic order. The moduli are Hill's means for a dense polycrystal at 0 K. They say how a perfect crystal gives at first, and nothing of when it yields or breaks. Our DFT code, VASP or ABINIT gives the forces and stresses, and our own scripts fit the constants to them. Outside our DFT code they also relax the atoms, and they correct VASP's stress for its cutoff."}, "notes": ["VASP strained the relaxed crystal, in vdW-DF-cx."], "values": {"bulk_modulus_in_GPa": 232, "shear_modulus_in_GPa": 143, "Young's_modulus_in_GPa": 356}, "structure": {"cell": {"a": 4.38, "b": 6.914, "c": 8.981, "beta": 90.77}, "sites": [["Hf", "4e", 0.0014, 0.1127, 0.1709], ["B", "4e", 0.4634, 0.0865, 0.6662], ["B", "4e", 0.4739, 0.7282, 0.5766], ["O", "4e", 0.2122, 0.5901, 0.8213], ["O", "4e", 0.2323, 0.5952, 0.5318], ["O", "4e", 0.3011, 0.1553, 0.8078], ["O", "4e", 0.3275, 0.6059, 0.1508], ["O", "4e", 0.3439, 0.2213, 0.5542]], "relaxed_in": "vdW-DF-cx", "starting_structure": "a calculated one from the Materials Project"}, "notes_on_the_results": {"notes": ["Elastic constants in GPa (atoms relaxed under strains of about 1%, x along a and y in the plane of a and b): C₁₁ = 403, C₁₂ = 144, C₁₃ = 110, C₂₂ = 451, C₂₃ = 154, C₃₃ = 443, C₄₄ = 151, C₅₅ = 137, C₆₆ = 135, C₁₅ = −29.2, C₂₅ = −1.8, C₃₅ = −28.9, C₄₆ = −9.8.", "A polycrystal, by Hill's mean: bulk modulus 232 GPa, shear modulus 143 GPa, Young's modulus 356 GPa, Poisson's ratio 0.24."]}, "run_times": {"this_calculation": ["The learned potential PET-OMat, finite-difference Hessian to precondition DFT's relaxation, 9 runs (32 atoms): 17 to 22 s each on 4 vCPUs (AMD EPYC), summing to 2.8 min.", "VASP, vdW-DF-cx relaxation in a fixed cell for the elastic constants, 9 runs (32 atoms, 72 k-points): from 4.3 min (2 steps) to 15 min (3 steps) on 32 vCPUs, summing to 74 min.", "Together these used 40 vCPU-hours."]}}